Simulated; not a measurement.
{"formula": "BaAgBr3", "space_group": "C2/m", "property": "band gap", "method": {"name": "HSE06, without phonons or spin–orbit coupling, but for the values that name the coupling", "program": "dft"}, "values": {"band_gap_eV": 4.07, "gap_type": "direct", "valence_top_at": "Γ", "conduction_bottom_at": "Γ", "least_direct_gap_eV": 4.07, "band_gap_with_spin_orbit_eV": 4.03}, "structure": {"cell": {"a": 14.095, "b": 9.887, "c": 4.719, "beta": 88.83}, "sites": [["Ag", "4g", 0, 0.2018, 0], ["Ba", "4i", 0.2601, 0, 0.2315], ["Br", "4i", 0.1047, 0, 0.7381], ["Br", "8j", 0.1444, 0.3076, 0.2699]], "relaxed_in": "r²SCAN+rVV10", "starting_structure": "a calculated one from the Alexandria database"}, "ground_state": {"method": "r²SCAN+rVV10", "program": "dft", "energy_above_hull_meV_per_atom": 59, "band_gap_eV": 3.27, "magnetic_order": "none"}, "notes_on_the_results": {"notes": ["The gap with spin–orbit coupling is HSE06's, less the 0.04 eV that the coupling takes from the gap in r²SCAN on this structure."], "on_the_method": {"known_error": "In our tests on ten ionic halides to which it gave 4 to 6 eV, HSE06 was 1.1 to 2.6 eV narrower than the measured band gap."}}, "run_times": {"this_property": ["HSE06 single point (10 atoms, 16 k-points): 6 s on 16 vCPUs (AMD EPYC).", "r²SCAN single point, 2 runs (10 atoms): 9 s (32 k-points) and 29 s (120 k-points) on 4 vCPUs (Intel Xeon).", "r²SCAN single point with band energies (10 atoms, 32 k-points, bands at 78 k-points): 12 s on 16 vCPUs (Intel Xeon).", "r²SCAN single point with band energies (10 atoms, 32 k-points, bands at 5 k-points): 11 s on 4 vCPUs (Intel Xeon).", "r²SCAN+SOC single point with band energies (10 atoms, 32 k-points, with a search for the band edges over many further k-points): 21 s on 16 vCPUs (Intel Xeon).", "Together these used 14 vCPU-minutes.", "Of these, the runs added for a study of the band edges with spin–orbit coupling (methods run: r²SCAN, r²SCAN+SOC) used 12 vCPU-minutes.", "A calculation may also rest on runs that weren't added for it."]}}